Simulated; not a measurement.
{"material": "amorphous SiO₂/largely crystalline HfO₂ with an oxide layer of 75% Sr and 25% Eu", "family": "dipole layers between amorphous silica and largely crystalline hafnia", "design": {"dopant": "Eu", "codopant": "Sr", "share": 75}, "added_cations_1e14_per_cm2": {"Eu": 1.81, "Sr": 5.44}, "method": "Learned potentials made this structure. NEP89 quenched the two films, and PET-MAD relaxed them, and then, with every mass set to 25 u, melted the middle of the stack at 5000 K, held it at 3200 K for 4.5 ps, cooled it to 1400 K in 9 ps and then to 100 K, and relaxed it. r²SCAN in VASP at 420 eV (PAW, Γ point, dipole correction) then relaxed it for up to 12 steps, towards 0.12 eV/Å. Atoms tagged 0 stayed where the potentials put them, and those tagged 2 moved as one body. A threshold shift is the vacuum step of a blank, which is the same stack with a layer of HfO₂, less this stack's. The learned potential is poor for open 4f shells, so it melted Y in place of Eu, and only the DFT relaxation tells the two apart. There Eu is trivalent, with its 4f electrons held in the core, so their levels are left out of the gap. Our DFT code has no PAW file of Eu, Gd or Yb with 4f in the core, so VASP calculated these cells. The undoped ones are our DFT code's.", "check_against_measurements": "This method missed its check: for six elements, differences between mean shifts were 0.32 V off, where 0.25 was allowed and predicting no change gives 0.44. That supports a large change's direction, and not its size. The other quantities are unchecked. No measured shift was compared for Eu. Measured with Sr alone, in other stacks: the most negative of five caps of unknown dose (Kirsch et al., Applied Physics Letters, 2008), whose shifts were 0.25 to 0.6 V in size (Sivasubramani et al., VLSI Symposium 2007).", "limits": "There is no silicon channel, gate metal or fixed charge, and the layer was put at the interface by hand. The potentials have no explicit long-range electrostatics. PET-MAD's energies favour large dipoles more than r²SCAN's do, so it probably exaggerates differences between layers. The slab's free faces can set its gap. The melt's height is fixed by an assumed volume for each oxide, which the added thickness mostly repeats.", "note": "This is one small glass. Its step scatters from glass to glass by 0.6 to 1.2 V, depending on the layer, so only the mean of many is a prediction. A state's shares are of its weight inside VASP's PAW spheres, and another division would give other shares.", "zero_of_the_shifts": "The blank only adds HfO₂ to HfO₂, which should shift nothing, yet its vacuum step lies 0.26 ± 0.05 V from that of the stack with no layer, for an unknown cause. So the zero of these shifts is unsure by about that much, and those from the blank were mostly more negative than the measured ones.", "threshold_shift_of_all_cells_V": {"mean": -1.008, "standard_error": 0.083, "cells": 128, "mean_from_the_stack_with_no_layer": -0.743}, "r2SCAN": {"vacuum_step_hafnia_less_silica_eV": -0.723, "slab_gap_eV": 3.916, "highest_filled_state_shares": {"O": 0.98, "Si": 0.01, "Hf": 0.0, "Sr": 0.01, "Eu": 0.0}, "lowest_empty_state_shares": {"O": 0.14, "Si": 0.0, "Hf": 0.83, "Sr": 0.01, "Eu": 0.02}, "threshold_shift_V": 0.269, "largest_force_left_eV_per_angstrom": 0.099, "dopants": {"Eu": {"effective_coordination_number": 4.95, "oxygen_bond_angstrom": 2.268, "share_of_its_oxygens_on_Si": 0.64, "share_of_its_oxygens_on_Hf": 0.36}, "Sr": {"effective_coordination_number": 6.11, "oxygen_bond_angstrom": 2.58, "share_of_its_oxygens_on_Si": 0.6, "share_of_its_oxygens_on_Hf": 0.57}}, "Si_O_Si_bridges": 40, "oxygens_on_one_Si": 16, "O_O_bonds": 0}, "structure_from_the_learned_potentials": {"cell_angstrom": [10.5, 10.5, 30.0], "elements": "O O Si Si Si O O O Si O O Si O O Si O Si O Si Si O O O O O Si O Si O O O O Si O Si Si O O Si O O O O Si O O O O O O Si O O Si O O O O O O Si O Si O Si Si O O O Si Si O O O O O O O Hf O O Hf O Hf O Hf Hf O Hf O Hf Hf O O Hf O O O Hf O O O O O O Hf O O Hf O O Hf O O Hf O Hf O Hf O Hf Hf Hf O Hf O Hf O O O Hf O O O O O O O O O Hf O O Hf O O O O O Sr O O Sr Eu Sr O Eu O Sr Sr Sr", "tags": "11100011100110011011101000011110000000100010011110101111001111101011100022111121112122111221121122212221122111211111211112212211121212112211111211111111111111111", "positions_angstrom": [[5.13, 9.132, 11.119], [0.244, 0.782, 10.273], [2.235, 7.621, 13.846], [5.177, 0.056, 7.233], [10.236, 8.836, 7.619], [8.065, 0.122, 8.932], [5.37, 4.855, 13.606], [1.254, 0.013, 16.538], [7.029, 1.417, 12.099], [1.141, 4.42, 8.012], [4.697, 5.555, 6.052], [1.696, 3.54, 12.065], [8.425, 1.403, 11.218], [2.021, 5.082, 5.648], [1.091, 3.98, 6.446], [1.853, 9.118, 14.432], [2.664, 6.395, 11.213], [6.965, 6.523, 7.196], [9.131, 0.266, 10.242], [4.742, 4.96, 9.832], [2.381, 5.014, 11.997], [5.476, 10.496, 8.796], [8.319, 7.088, 9.557], [4.266, 1.364, 6.834], [8.49, 2.088, 7.203], [3.159, 6.142, 6.178], [2.283, 10.496, 5.862], [4.86, 10.487, 10.38], [2.572, 2.828, 13.249], [1.843, 2.641, 10.732], [4.212, 6.386, 10.608], [9.384, 10.019, 6.823], [2.674, 8.983, 6.376], [4.204, 9.258, 6.953], [2.622, 1.268, 6.846], [8.585, 3.684, 6.859], [8.774, 4.814, 8.04], [2.877, 6.382, 7.765], [1.851, 1.164, 10.006], [6.706, 0.15, 6.626], [2.934, 7.616, 5.494], [1.292, 8.655, 7.208], [0.911, 0.986, 14.121], [8.154, 0.487, 7.354], [1.854, 2.555, 6.268], [8.758, 9.402, 11.11], [3.24, 4.452, 9.44], [2.408, 7.62, 12.207], [5.727, 4.384, 10.965], [9.471, 7.399, 7.426], [6.426, 4.474, 12.479], [7.084, 4.106, 6.268], [9.604, 4.263, 15.369], [2.329, 1.787, 14.435], [5.721, 1.177, 11.193], [1.567, 6.43, 9.99], [10.009, 3.853, 6.013], [5.543, 4.683, 8.416], [3.749, 7.568, 14.378], [10.058, 7.2, 11.485], [9.372, 8.095, 10.362], [7.666, 5.542, 12.544], [0.718, 10.127, 15.048], [2.164, 1.002, 8.406], [8.658, 4.569, 16.649], [2.068, 5.464, 8.828], [0.171, 3.807, 12.55], [3.22, 0.42, 10.545], [7.055, 2.97, 12.707], [8.352, 6.4, 8.058], [6.032, 5.204, 6.942], [10.206, 9.215, 9.199], [9.368, 3.315, 22.861], [1.862, 10.176, 22.242], [1.967, 1.625, 20.765], [9.266, 5.954, 17.331], [7.86, 8.669, 17.137], [1.834, 6.805, 18.462], [3.304, 8.576, 22.691], [7.121, 6.968, 19.148], [7.724, 4.538, 20.841], [7.63, 9.16, 19.031], [9.946, 8.66, 24.506], [5.936, 3.713, 21.53], [1.892, 1.581, 24.167], [3.073, 1.54, 22.504], [4.256, 9.475, 15.374], [4.972, 5.668, 21.688], [5.012, 0.813, 18.602], [4.122, 3.358, 22.657], [8.679, 1.397, 22.657], [0.499, 0.126, 20.512], [9.712, 7.299, 19.638], [6.803, 4.732, 23.402], [5.937, 10.409, 21.628], [1.845, 3.652, 18.479], [9.759, 7.01, 22.62], [7.205, 7.723, 24.432], [5.93, 6.596, 23.481], [4.488, 6.591, 18.955], [9.873, 10.151, 22.366], [1.497, 3.532, 22.368], [1.973, 8.628, 24.321], [9.668, 1.789, 20.835], [7.087, 4.62, 16.364], [0.619, 6.902, 24.081], [1.716, 6.792, 22.382], [5.482, 0.174, 16.648], [5.634, 7.234, 20.51], [2.418, 5.007, 20.552], [1.885, 5.007, 24.39], [2.122, 1.626, 17.609], [9.441, 10.123, 19.07], [7.304, 0.633, 13.493], [8.875, 1.596, 18.399], [5.976, 8.737, 14.799], [8.712, 5.22, 22.622], [5.276, 3.839, 19.69], [0.937, 3.342, 20.3], [4.692, 1.17, 20.632], [1.058, 6.81, 20.325], [3.016, 5.152, 22.682], [0.504, 3.364, 24.062], [3.371, 7.892, 20.806], [8.375, 8.519, 23.027], [9.888, 1.399, 24.349], [3.205, 8.409, 18.802], [10.266, 5.04, 20.589], [3.818, 8.369, 16.927], [7.372, 10.313, 23.025], [3.739, 4.636, 18.753], [9.909, 5.19, 24.402], [1.295, 8.917, 19.765], [5.389, 8.368, 22.244], [7.377, 6.83, 22.005], [5.404, 9.199, 19.482], [3.934, 6.743, 23.742], [4.3, 0.0, 22.929], [9.752, 9.529, 15.076], [7.542, 9.095, 21.013], [8.649, 5.633, 19.324], [7.089, 0.739, 18.993], [6.841, 1.94, 21.942], [0.68, 10.249, 23.955], [2.061, 2.638, 15.809], [3.594, 0.839, 14.683], [1.083, 6.586, 14.324], [3.936, 4.975, 16.831], [4.032, 2.384, 17.851], [10.318, 8.32, 17.404], [8.615, 1.363, 16.519], [0.461, 1.629, 18.784], [5.636, 7.512, 12.63], [9.806, 5.772, 13.008], [5.79, 6.749, 16.69], [8.86, 3.698, 18.146], [7.55, 10.106, 15.491], [3.12, 0.011, 18.484], [5.135, 3.329, 15.506], [1.504, 5.07, 16.261], [9.265, 2.276, 13.965]]}, "structure_after_r2SCAN": {"cell_angstrom": [10.5, 10.5, 30.0], "elements": "O O Si Si Si O O O Si O O Si O O Si O Si O Si Si O O O O O Si O Si O O O O Si O Si Si O O Si O O O O Si O O O O O O Si O O Si O O O O O O Si O Si O Si Si O O O Si Si O O O O O O O Hf O O Hf O Hf O Hf Hf O Hf O Hf Hf O O Hf O O O Hf O O O O O O Hf O O Hf O O Hf O O Hf O Hf O Hf O Hf Hf Hf O Hf O Hf O O O Hf O O O O O O O O O Hf O O Hf O O O O O Sr O O Sr Eu Sr O Eu O Sr Sr Sr", "tags": "11100011100110011011101000011110000000100010011110101111001111101011100022111121112122111221121122212221122111211111211112212211121212112211111211111111111111111", "positions_angstrom": [[5.074, 9.117, 11.061], [0.225, 0.796, 10.271], [2.328, 7.478, 13.79], [5.177, 0.056, 7.233], [10.236, 8.836, 7.619], [8.065, 0.122, 8.932], [5.43, 4.893, 13.643], [1.238, -0.094, 16.325], [6.974, 1.412, 12.026], [1.141, 4.42, 8.012], [4.697, 5.555, 6.052], [1.771, 3.511, 11.98], [8.386, 1.458, 11.161], [2.021, 5.082, 5.648], [1.091, 3.98, 6.446], [2.047, 8.992, 14.38], [2.687, 6.388, 11.175], [6.965, 6.523, 7.196], [9.115, 0.295, 10.233], [4.732, 4.934, 9.818], [2.442, 4.994, 11.96], [5.476, 10.496, 8.796], [8.304, 7.114, 9.549], [4.266, 1.364, 6.834], [8.49, 2.088, 7.203], [3.159, 6.142, 6.178], [2.283, 10.496, 5.862], [4.812, 10.483, 10.349], [2.681, 2.747, 13.098], [1.864, 2.65, 10.626], [4.221, 6.386, 10.542], [9.384, 10.019, 6.823], [2.674, 8.983, 6.376], [4.204, 9.258, 6.953], [2.622, 1.268, 6.846], [8.585, 3.684, 6.859], [8.774, 4.814, 8.04], [2.877, 6.382, 7.765], [1.835, 1.149, 9.989], [6.706, 0.15, 6.626], [2.934, 7.616, 5.494], [1.292, 8.655, 7.208], [1.027, 0.8, 13.834], [8.154, 0.487, 7.354], [1.854, 2.555, 6.268], [8.752, 9.428, 11.1], [3.237, 4.438, 9.415], [2.388, 7.6, 12.157], [5.671, 4.349, 10.983], [9.471, 7.399, 7.426], [6.416, 4.445, 12.475], [7.084, 4.106, 6.268], [9.617, 4.095, 15.126], [2.394, 1.652, 14.229], [5.66, 1.185, 11.137], [1.555, 6.416, 9.986], [10.009, 3.853, 6.013], [5.543, 4.683, 8.416], [3.857, 7.329, 14.229], [10.06, 7.218, 11.463], [9.375, 8.119, 10.352], [7.677, 5.478, 12.426], [0.814, 9.983, 14.821], [2.164, 1.002, 8.406], [8.674, 4.358, 16.423], [2.068, 5.464, 8.828], [0.246, 3.725, 12.469], [3.179, 0.386, 10.543], [6.956, 2.918, 12.73], [8.352, 6.4, 8.058], [6.032, 5.204, 6.942], [10.206, 9.215, 9.199], [9.403, 3.144, 22.545], [1.898, 10.005, 21.926], [1.999, 1.456, 20.465], [9.294, 5.751, 17.074], [7.998, 8.455, 16.89], [1.86, 6.614, 18.169], [3.34, 8.405, 22.375], [7.155, 6.803, 18.891], [7.749, 4.373, 20.548], [7.669, 8.957, 18.753], [9.982, 8.488, 24.19], [5.982, 3.541, 21.247], [1.928, 1.41, 23.851], [3.109, 1.368, 22.188], [4.345, 9.36, 15.152], [5.007, 5.502, 21.393], [5.04, 0.611, 18.351], [4.157, 3.187, 22.341], [8.715, 1.226, 22.34], [0.538, -0.065, 20.211], [9.745, 7.121, 19.347], [6.839, 4.561, 23.086], [5.978, 10.224, 21.344], [1.888, 3.449, 18.243], [9.794, 6.838, 22.304], [7.241, 7.552, 24.116], [5.965, 6.425, 23.165], [4.504, 6.404, 18.656], [9.908, 9.98, 22.05], [1.533, 3.36, 22.052], [2.009, 8.456, 24.005], [9.714, 1.624, 20.544], [7.104, 4.36, 16.148], [0.654, 6.731, 23.765], [1.752, 6.62, 22.066], [5.542, 0.015, 16.382], [5.651, 7.052, 20.198], [2.449, 4.852, 20.261], [1.921, 4.836, 24.074], [2.162, 1.454, 17.391], [9.474, 9.946, 18.817], [7.285, 0.557, 13.351], [8.918, 1.408, 18.155], [6.024, 8.592, 14.519], [8.748, 5.048, 22.306], [5.301, 3.671, 19.421], [0.932, 3.149, 20.031], [4.738, 0.998, 20.345], [1.082, 6.615, 20.037], [3.052, 4.981, 22.366], [0.54, 3.193, 23.746], [3.405, 7.725, 20.508], [8.411, 8.348, 22.711], [9.924, 1.228, 24.033], [3.231, 8.213, 18.519], [10.293, 4.871, 20.294], [3.905, 8.236, 16.678], [7.408, 10.142, 22.709], [3.766, 4.472, 18.506], [9.944, 5.019, 24.086], [1.326, 8.727, 19.474], [5.425, 8.196, 21.928], [7.414, 6.664, 21.71], [5.449, 9.024, 19.212], [3.97, 6.572, 23.426], [4.336, -0.171, 22.613], [9.869, 9.344, 14.739], [7.59, 8.923, 20.724], [8.66, 5.48, 19.043], [7.124, 0.543, 18.672], [6.885, 1.769, 21.626], [0.716, 10.078, 23.639], [2.025, 2.449, 15.602], [3.682, 0.738, 14.484], [1.142, 6.506, 14.304], [3.902, 4.712, 16.57], [4.08, 2.169, 17.582], [10.392, 8.122, 17.13], [8.728, 1.216, 16.269], [0.485, 1.439, 18.521], [5.791, 7.451, 12.384], [9.834, 5.686, 12.972], [5.584, 6.388, 16.029], [8.906, 3.498, 17.907], [7.641, 9.918, 15.273], [3.156, -0.185, 18.222], [5.188, 3.001, 15.308], [1.474, 4.856, 16.116], [9.347, 2.094, 13.779]]}, "run_times": ["melt and quench of 2 cells with the learned potential PET-MAD, 64 runs (161 atoms): 1,931 to 5,747 s each on 4 vCPUs (AMD EPYC, Intel Xeon).", "r²SCAN relaxation in VASP, 128 runs (161 atoms): 1,063 to 5,224 s each on 16 vCPUs (AMD EPYC, Intel Xeon).", "HSE06 single point in VASP, 4 runs (161 atoms): 1,303 to 2,457 s each on 16 vCPUs (AMD EPYC, Intel Xeon)."]}